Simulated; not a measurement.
{"series": "NH3*, on the clean faces of conductors", "what_changes": "the face", "about": "These values are gathered from the members' own records, and the series may have further members that aren't given here. A pair of members is compared in the methods that have both. The methods disagree on it if two put it in opposite orders, each by more than any stated margin, and it's otherwise too close to tell if one is within that margin. Signs are counted likewise. A percentage is null where the mean size is within the margin. Agreement between methods doesn't show that they're right.", "quantities": [{"quantity": "the energy of NH3(g) → NH3*, in eV", "methods_and_checks": ["Plane-wave PAW DFT. rev-vdW-DF2 made the structures and vibrations, from starts that learned potentials proposed, and r²SCAN+rVV10, optB88-vdW and RPBE are single points on those structures. optB88-vdW is close kin to rev-vdW-DF2, so their agreement shows little, and RPBE has no dispersion, so it binds large fragments too weakly. A star marks what is adsorbed. Each fragment is alone in its cell on a clean face, where a film that grows is crowded and rough. Energies are electronic, with no zero-point energy unless they say so. Against 9 binding energies of H, O and small molecules on Ru, Rh and Ir, derived from measurements, the mean absolute error was 0.33 eV (29% of the mean size) in rev-vdW-DF2, 0.49 (43%) in r²SCAN+rVV10, 0.33 (29%) in optB88-vdW and 0.29 (25%) in RPBE. In rev-vdW-DF2, all of them were too strong. RPBE's error is mostly that of NH₃ and two alkanes, which it binds too weakly or not at all. In rev-vdW-DF2, 7 differences between them of over 0.2 eV (0.61 on average) were 25% off, and 100% had the right sign. So rev-vdW-DF2 missed our pass mark (0.2 eV and 25%, with differences under 50% off and 85% right in sign). Trends between faces are barely tested. No measured case had a halogen, a precursor or a large ligand, or was on Mo or a compound."], "members": [{"member": "Al₃Sc(111)", "rev-vdW-DF2": -1.03, "r²SCAN+rVV10": -1.11, "optB88-vdW": -1.04, "RPBE": -0.65}, {"member": "Al₃Ta(110)", "rev-vdW-DF2": -0.86, "r²SCAN+rVV10": -0.96, "optB88-vdW": -0.86, "RPBE": -0.55}, {"member": "Al₃Ti(110)", "rev-vdW-DF2": -0.83, "r²SCAN+rVV10": -0.92, "optB88-vdW": -0.82, "RPBE": -0.51}, {"member": "C49-TiSi₂(021)", "rev-vdW-DF2": -0.76, "r²SCAN+rVV10": -0.81, "optB88-vdW": -0.75, "RPBE": -0.29}, {"member": "C54-TiSi₂(111)", "rev-vdW-DF2": -0.69, "r²SCAN+rVV10": -0.77, "optB88-vdW": -0.69, "RPBE": -0.23}, {"member": "C54-TiSi₂(131)", "rev-vdW-DF2": -1.45, "r²SCAN+rVV10": -1.57, "optB88-vdW": -1.47, "RPBE": -1.03}, {"member": "Co(0001)", "rev-vdW-DF2": -0.91, "r²SCAN+rVV10": -0.98, "optB88-vdW": -0.9, "RPBE": -0.41}, {"member": "CoAl(110)", "rev-vdW-DF2": -0.95, "r²SCAN+rVV10": -1.13, "optB88-vdW": -0.92, "RPBE": -0.49}, {"member": "CoSi(100)", "rev-vdW-DF2": -1.23, "r²SCAN+rVV10": -1.38, "optB88-vdW": -1.21, "RPBE": -0.78}, {"member": "CoSi₂(110)", "rev-vdW-DF2": -1.03, "r²SCAN+rVV10": -1.14, "optB88-vdW": -1.05, "RPBE": -0.65}, {"member": "CoSi₂(111)", "rev-vdW-DF2": -0.87, "r²SCAN+rVV10": -1.08, "optB88-vdW": -0.84, "RPBE": -0.47}, {"member": "CsCl-type RuSi(110)", "rev-vdW-DF2": -0.99, "r²SCAN+rVV10": -1.1, "optB88-vdW": -0.96, "RPBE": -0.51}, {"member": "Cu(111)", "rev-vdW-DF2": -0.68, "r²SCAN+rVV10": -0.82, "optB88-vdW": -0.68, "RPBE": -0.22}, {"member": "D0₂₃-ZrAl₃(110)", "rev-vdW-DF2": -0.93, "r²SCAN+rVV10": -1.03, "optB88-vdW": -0.92, "RPBE": -0.61}, {"member": "HfN(100)", "rev-vdW-DF2": -1.07, "r²SCAN+rVV10": -1.17, "optB88-vdW": -1.11, "RPBE": -0.59}, {"member": "HfSi(210)", "rev-vdW-DF2": -1.31, "r²SCAN+rVV10": -1.43, "optB88-vdW": -1.32, "RPBE": -0.89}, {"member": "Ir(100)", "rev-vdW-DF2": -1.39, "r²SCAN+rVV10": -1.55, "optB88-vdW": -1.37, "RPBE": -0.86}, {"member": "Ir(111)", "rev-vdW-DF2": -1.3, "r²SCAN+rVV10": -1.48, "optB88-vdW": -1.28, "RPBE": -0.74}, {"member": "Ir(211)", "rev-vdW-DF2": -1.46, "r²SCAN+rVV10": -1.63, "optB88-vdW": -1.43, "RPBE": -0.95}, {"member": "IrAl(110)", "rev-vdW-DF2": -0.94, "r²SCAN+rVV10": -1.1, "optB88-vdW": -0.89, "RPBE": -0.49}, {"member": "IrSi(011)", "rev-vdW-DF2": -1.26, "r²SCAN+rVV10": -1.49, "optB88-vdW": -1.2, "RPBE": -0.83}, {"member": "MnP-type RhSi(011)", "rev-vdW-DF2": -1.16, "r²SCAN+rVV10": -1.31, "optB88-vdW": -1.14, "RPBE": -0.73}, {"member": "Mo(110)", "rev-vdW-DF2": -1.12, "r²SCAN+rVV10": -1.21, "optB88-vdW": -1.12, "RPBE": -0.67}, {"member": "Mo(111)", "rev-vdW-DF2": -1.09, "r²SCAN+rVV10": -1.2, "optB88-vdW": -1.09, "RPBE": -0.68}, {"member": "Mo(321)", "rev-vdW-DF2": -1.19, "r²SCAN+rVV10": -1.3, "optB88-vdW": -1.19, "RPBE": -0.76}, {"member": "Mo₅Si₃(110)", "rev-vdW-DF2": -0.92, "r²SCAN+rVV10": -1.01, "optB88-vdW": -0.92, "RPBE": -0.44}, {"member": "NbSi₂(10-12)", "rev-vdW-DF2": -0.9, "r²SCAN+rVV10": -0.98, "optB88-vdW": -0.88, "RPBE": -0.46}, {"member": "Ni(111)", "rev-vdW-DF2": -0.98, "r²SCAN+rVV10": -1.05, "optB88-vdW": -0.99, "RPBE": -0.47}, {"member": "NiAl(100)", "rev-vdW-DF2": -1.3, "r²SCAN+rVV10": -1.43, "optB88-vdW": -1.3, "RPBE": -0.91}, {"member": "NiAl(110)", "rev-vdW-DF2": -0.88, "r²SCAN+rVV10": -0.98, "optB88-vdW": -0.88, "RPBE": -0.48}, {"member": "NiSi(010)", "rev-vdW-DF2": -1.11, "r²SCAN+rVV10": -1.31, "optB88-vdW": -1.07, "RPBE": -0.6}, {"member": "NiSi(111)", "rev-vdW-DF2": -1.17, "r²SCAN+rVV10": -1.38, "optB88-vdW": -1.13, "RPBE": -0.72}, {"member": "NiSi₂(111)", "rev-vdW-DF2": -0.78, "r²SCAN+rVV10": -0.95, "optB88-vdW": -0.75, "RPBE": -0.38}, {"member": "Ni₂Al₃(10-11)", "rev-vdW-DF2": -1.12, "r²SCAN+rVV10": -1.23, "optB88-vdW": -1.12, "RPBE": -0.77}, {"member": "Pt(111)", "rev-vdW-DF2": -1.19, "r²SCAN+rVV10": -1.36, "optB88-vdW": -1.17, "RPBE": -0.62}, {"member": "PtSi(011)", "rev-vdW-DF2": -1.19, "r²SCAN+rVV10": -1.42, "optB88-vdW": -1.15, "RPBE": -0.78}, {"member": "Rh(100)", "rev-vdW-DF2": -1.17, "r²SCAN+rVV10": -1.29, "optB88-vdW": -1.16, "RPBE": -0.64}, {"member": "Rh(111)", "rev-vdW-DF2": -1.14, "r²SCAN+rVV10": -1.26, "optB88-vdW": -1.13, "RPBE": -0.59}, {"member": "Rh(211)", "rev-vdW-DF2": -1.21, "r²SCAN+rVV10": -1.32, "optB88-vdW": -1.2, "RPBE": -0.71}, {"member": "RhAl(110)", "rev-vdW-DF2": -0.88, "r²SCAN+rVV10": -1.01, "optB88-vdW": -0.85, "RPBE": -0.44}, {"member": "Ru(0001)", "rev-vdW-DF2": -1.19, "r²SCAN+rVV10": -1.3, "optB88-vdW": -1.17, "RPBE": -0.64}, {"member": "Ru(10-11)", "rev-vdW-DF2": -1.22, "r²SCAN+rVV10": -1.32, "optB88-vdW": -1.22, "RPBE": -0.73}, {"member": "Ru(10-15)", "rev-vdW-DF2": -1.35, "r²SCAN+rVV10": -1.48, "optB88-vdW": -1.33, "RPBE": -0.85}, {"member": "RuAl(100)", "rev-vdW-DF2": -0.91, "r²SCAN+rVV10": -1.0, "optB88-vdW": -0.92, "RPBE": -0.57}, {"member": "RuAl(110)", "rev-vdW-DF2": -1.07, "r²SCAN+rVV10": -1.17, "optB88-vdW": -1.05, "RPBE": -0.62}, {"member": "ScSi(010)", "rev-vdW-DF2": -1.03, "r²SCAN+rVV10": -1.09, "optB88-vdW": -1.05, "RPBE": -0.64}, {"member": "TaSi₂(10-12)", "rev-vdW-DF2": -0.89, "r²SCAN+rVV10": -0.98, "optB88-vdW": -0.87, "RPBE": -0.45}, {"member": "TiN(100)", "rev-vdW-DF2": -0.86, "r²SCAN+rVV10": -0.93, "optB88-vdW": -0.89, "RPBE": -0.37}, {"member": "TiSi(210)", "rev-vdW-DF2": -1.2, "r²SCAN+rVV10": -1.3, "optB88-vdW": -1.21, "RPBE": -0.77}, {"member": "Ti₅Si₃(0001)", "note": "It has no spin in r²SCAN+rVV10, which would make the slab a stronger magnet. Its energy includes rev-vdW-DF2's change with spin less the clean slab's, of -0.01 eV. It had the program's warning on its electronic state: unconfirmed state.", "rev-vdW-DF2": -1.27, "r²SCAN+rVV10": -1.37, "optB88-vdW": -1.26, "RPBE": -0.83}, {"member": "W(110)", "rev-vdW-DF2": -1.21, "r²SCAN+rVV10": -1.33, "optB88-vdW": -1.2, "RPBE": -0.76}, {"member": "ZrSi₂(021)", "rev-vdW-DF2": -0.96, "r²SCAN+rVV10": -1.02, "optB88-vdW": -0.96, "RPBE": -0.51}, {"member": "hexagonal MoSi₂(10-11)", "rev-vdW-DF2": -0.95, "r²SCAN+rVV10": -1.1, "optB88-vdW": -0.91, "RPBE": -0.49}, {"member": "tetragonal MoSi₂(110)", "rev-vdW-DF2": -1.2, "r²SCAN+rVV10": -1.26, "optB88-vdW": -1.19, "RPBE": -0.71}, {"member": "tetragonal MoSi₂(112)", "rev-vdW-DF2": -0.94, "r²SCAN+rVV10": -1.09, "optB88-vdW": -0.91, "RPBE": -0.59}, {"member": "β-Mo₂N(001)", "note": "It had the program's warning on its electronic state: density in vacuum.", "rev-vdW-DF2": -1.28, "r²SCAN+rVV10": -1.35, "optB88-vdW": -1.3, "RPBE": -0.73}, {"member": "γ-TiAl(110)", "rev-vdW-DF2": -0.88, "r²SCAN+rVV10": -0.99, "optB88-vdW": -0.88, "RPBE": -0.58}, {"member": "δ-Ni₂Si(100)", "rev-vdW-DF2": -1.23, "r²SCAN+rVV10": -1.37, "optB88-vdW": -1.22, "RPBE": -0.83}, {"member": "ε-TaN(10-11)", "rev-vdW-DF2": -1.69, "r²SCAN+rVV10": -1.84, "optB88-vdW": -1.72, "RPBE": -1.22}, {"member": "η₂-CuAl(001)", "rev-vdW-DF2": -1.12, "r²SCAN+rVV10": -1.25, "optB88-vdW": -1.12, "RPBE": -0.74}, {"member": "θ-CuAl₂(001)", "rev-vdW-DF2": -0.91, "r²SCAN+rVV10": -1.02, "optB88-vdW": -0.91, "RPBE": -0.58}, {"member": "θ-CuAl₂(101)", "rev-vdW-DF2": -0.86, "r²SCAN+rVV10": -1.02, "optB88-vdW": -0.84, "RPBE": -0.5}], "agreement": {"margin": 0.05, "all methods but RPBE": {"on_each_member's_sign": {"agree": 62, "disagree": 0}, "on_each_pair's_order": {"agree": 1422, "disagree": 19, "too_close_to_tell": 450}}, "all methods": {"on_each_member's_sign": {"agree": 62, "disagree": 0}, "on_each_pair's_order": {"agree": 1299, "disagree": 80, "too_close_to_tell": 512}}, "r²SCAN+rVV10 against rev-vdW-DF2": {"on_each_member's_sign": {"agree": 62, "disagree": 0}, "on_each_pair's_order": {"agree": 1480, "disagree": 2, "too_close_to_tell": 409}, "mean_difference": -0.122, "mean_absolute_difference_as_percent_of_the_mean_size": 11.4, "mean_absolute_difference_in_changes_between_members_as_percent_of_their_mean_size": 20.9}, "optB88-vdW against rev-vdW-DF2": {"on_each_member's_sign": {"agree": 62, "disagree": 0}, "on_each_pair's_order": {"agree": 1512, "disagree": 0, "too_close_to_tell": 379}, "mean_difference": 0.00935, "mean_absolute_difference_as_percent_of_the_mean_size": 1.6, "mean_absolute_difference_in_changes_between_members_as_percent_of_their_mean_size": 9.8}, "RPBE against rev-vdW-DF2": {"on_each_member's_sign": {"agree": 62, "disagree": 0}, "on_each_pair's_order": {"agree": 1372, "disagree": 30, "too_close_to_tell": 489}, "mean_difference": 0.441, "mean_absolute_difference_as_percent_of_the_mean_size": 41.0, "mean_absolute_difference_in_changes_between_members_as_percent_of_their_mean_size": 32.8}}}]}